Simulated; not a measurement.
{"formula": "Sc2Pt2Ge3", "space_group": "Cmcm", "property": "relaxed structure and formation energy", "method": {"name": "r²SCAN", "program": "our DFT code", "known_error": "On alloys and other crystals with few anions or none in our tests, it missed measured formation enthalpies by 0.05 eV per atom and volumes by 1.5% on average. Its competing phases and elements may have used any of our builds. Put on one zero, their energies agreed within 0.13 meV per atom in nine of ten, but about one magnetic run in fifty ended in another state."}, "notes": ["The values with spin–orbit coupling rest on a further run, with no atom moved. All the others leave it out. In our tests on six compounds, our DFT code and VASP differed by 0.01 eV per atom on average in the coupling's effect on the formation energy.", "The hull is built from a list of measured and predicted phases of these elements, in the same method. Most of those were relaxed by a learned potential and then loosely by DFT, which in a few left the potential's cell as it was.", "In our tests the cohesive energies of 22 transition metals missed by 0.4 eV per atom on average, and a compound carries its elements' errors in proportion.", "The states at the Fermi level are averaged over about 0.1 eV.", "A label such as Sc1 counts that element's sites, in the structure's order.", "The formation energy is relative to hcp Sc (ferromagnetic in r²SCAN, unlike the real metal; the moments lower that metal by about 40 meV per Sc atom), fcc Pt and diamond Ge.", "Our list of phases has no other structure of this formula, so none was compared."], "structure": {"cell": {"a": 4.038, "b": 17.59, "c": 6.949}, "sites": [["Sc", "4c", 0, 0.0521, 0.25], ["Sc", "4c", 0, 0.8463, 0.25], ["Pt", "8f", 0, 0.3071, 0.5444], ["Ge", "4c", 0, 0.2235, 0.25], ["Ge", "8f", 0, 0.4379, 0.0689]], "relaxed_in": "r²SCAN", "before_relaxation": {"source": "a guess, made by putting other elements into a known structure and scaling its cell", "space_group": "Cmcm", "cell": {"a": 4.076, "b": 17.695, "c": 6.791}, "sites": [["Sc", "4c", 0, 0.0493, 0.25], ["Sc", "4c", 0, 0.8418, 0.25], ["Pt", "8f", 0, 0.3011, 0.5525], ["Ge", "4c", 0, 0.2217, 0.25], ["Ge", "8f", 0, 0.4317, 0.0576]]}}, "values": {"formation_energy_eV_per_atom": -0.826, "energy_above_hull_meV_per_atom": 159, "cohesive_energy_eV_per_atom": 5.26, "band_gap_eV": 0.0, "states_at_fermi_level_per_eV_per_atom": 0.33, "unenhanced_sommerfeld_coefficient_mJ_per_K2_per_mol_of_atoms": 0.77, "density_g_per_cm3": 9.39, "volume_Å3_per_atom": 17.63, "magnetic_order": "none", "formation_energy_with_spin_orbit_eV_per_atom": -0.812, "band_gap_with_spin_orbit_eV": 0.0, "states_at_fermi_level_with_spin_orbit_per_eV_per_atom": 0.32, "dimensions_of_bonding": 3, "is_polar": false, "nearest_neighbours_Å": {"Ge–Ge": 2.39, "Pt–Ge": 2.43, "Sc–Ge": 2.87}, "neighbours": {"Sc1": "9 Ge (4 at 3.00, 1 at 3.01 and 4 at 3.11 Å), 4 Pt at 3.50 Å and 1 Sc at 3.62 Å", "Sc2": "6 Ge (4 at 2.87 and 2 at 2.96 Å), 6 Pt (4 at 2.96 and 2 at 3.05 Å) and 1 Sc at 3.62 Å", "Pt": "4 Ge (1 at 2.43, 1 at 2.52 and 2 at 2.53 Å), 3 Pt (1 at 2.86 and 2 at 2.91 Å) and 5 Sc (2 at 2.96, 1 at 3.05 and 2 at 3.50 Å)", "Ge1": "6 Pt (2 at 2.52 and 4 at 2.53 Å) and 3 Sc (2 at 2.96 and 1 at 3.01 Å)", "Ge2": "2 Ge at 2.39 and 2.52 Å, 1 Pt at 2.43 Å and 6 Sc (2 at 2.87, 2 at 3.00 and 2 at 3.11 Å)"}, "lowest_mixture_of_other_formulas": [{"formula": "ScPtGe", "space_group": "Pnma", "share_of_atoms": 0.857, "formation_energy_eV_per_atom": -1.149, "structure_is_from": "the Materials Project"}, {"formula": "Ge", "share_of_atoms": 0.143}], "energy_above_that_mixture_meV_per_atom": 159}, "notes_on_the_results": {"notes": ["DFT reaches this structure both by itself and after a learned potential has taken the relaxation's first steps. No distortion of lower symmetry was looked for, except any that an order of spins or orbitals brings, so the crystal may be unstable against one.", "No lower state came from starting with parallel or opposed spins."]}, "run_times": {"relaxation_and_ground_state": ["The learned potential PET-MAD, first guess at the structure, which DFT may not use (14 atoms): 9 s on 4 vCPUs (AMD EPYC).", "Our DFT code, r²SCAN single point, 4 runs (14 atoms): from 15 s to 38 s (both of those: 40 k-points, spin-polarised) on 4 vCPUs, summing to 1.8 min.", "Our DFT code, r²SCAN single point, 9 runs: from 10 s (14 atoms, 160 k-points, spin-polarised, light settings) to 70 s (28 atoms, 80 k-points, spin-polarised, light settings) on 16 vCPUs, summing to 3.3 min.", "Our DFT code, r²SCAN relaxation (14 atoms, 162 k-points, 6 steps): 17 s on 16 vCPUs (Intel Xeon).", "Our DFT code, r²SCAN relaxation (14 atoms, 60 k-points, 6 steps): 36 s on 4 vCPUs (Intel Xeon).", "Our DFT code, r²SCAN single point with band energies (14 atoms, 200 k-points, bands at 168 k-points): 33 s on 16 vCPUs (Intel Xeon).", "Our DFT code, r²SCAN single point with density of states (14 atoms, 135 k-points, 1,080-point k-mesh for the density of states): 9 s on 16 vCPUs (AMD EPYC).", "Our DFT code, r²SCAN+SOC single point with density of states (14 atoms, 135 k-points, 1,080-point k-mesh for the density of states): 2.4 min on 16 vCPUs (Intel Xeon).", "Together these used 1.9 vCPU-hours."]}}